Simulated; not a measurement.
{"formula": "MoB2", "space_group": "R-3m", "property": "barrier to an atom's migration", "of": {"atom": "B", "mechanism": "interstitial", "path": "the easiest"}, "method": {"name": "r²SCAN in a supercell, on paths from nudged elastic bands in the learned potential PET-MAD", "program": "The DFT code, with UPET 0.3.1 and ASE 3.30 for the paths"}, "notes": ["The barrier is the least energy, above the lowest form of one isolated interstitial, at which the hops that were found join into an endless path. The energy to make the interstitial, its binding to other defects, and zero-point motion are left out.", "The supercell has 96 atoms and repeats every 9.8 Å, with the crystal's lattice held. The interstitial is neutral, since the crystal is a metal.", "The potential's own values, the hops' lengths and the size corrections come from structures that the learned potential PET-MAD relaxed and DFT didn't. The potential was trained on r²SCAN.", "Each energy has its own size correction, for the strain between the defect and its periodic copies, which the potential finds in a cell of 192 atoms.", "Fixed settings of the search for hops, unless a run says otherwise: BFGS relaxes the defect's forms to 0.015 eV/Å or for 150 steps, whichever comes first. A band starts with 5 to 9 images between its ends, and has springs of 1 eV/Å² and the improved tangent. FIRE moves it to 0.3 eV/Å or for 25 steps, and then, with its top image climbing and looser limits for the others, to 0.04 eV/Å or for 80 steps. A band that passes a resting place is split there. A top image that hasn't settled is then moved on its own, by BFGS. A hop is given up if its ends relax to other places, if over 0.12 eV/Å is left on its top image, or if an atom jumps over 2.2 Å between images. In a larger cell BFGS relaxes each form and saddle to 0.01 eV/Å or for 110 steps, with a saddle kept from moving along its band. Any band still running 120 minutes into the search is stopped, and so is any relaxation at 180 minutes.", "Fixed settings of DFT's correction of a hop: it takes up to 10 quasi-Newton steps, which start from the potential's force constants and move no atom over 0.2 Å. They end once the next is predicted to change the energy by under 0.02 eV, or 0.06 after the last that is allowed, and that change is added. A saddle whose first forces reach 0.15 eV/Å (rms) is also tested by a step off it, if any step is left."], "caution": "Some of these results are doubtful; see the notes after them.", "values": {"barrier_eV": 1.44, "path_crosses_the_crystal": "in the ab plane", "hops_calculated_in_DFT": [{"between": "two like interstitial sites", "atoms_move_by_Å": [1.74, 1.74], "saddle_above_the_lowest_form_eV": 1.44}], "neighbours_of_the_atom_that_moves_farthest": {"at_the_limiting_saddle": "3 B at 1.69 to 1.80 Å and 3 Mo at 2.22 to 2.30 Å", "nearest_other_atom_there": "B at 2.24 Å", "nearest_B_when_it_is_on_its_lattice_site": "3 at 1.85 Å"}, "size_correction_in_the_barrier_eV": -0.01, "by_the_learned_potential_alone": {"barrier_eV": 1.08, "energies_along_the_limiting_hop_without_size_correction_eV": [0.0, 0.38, 0.92, 1.09, 0.95, 0.41, 0.0], "limiting_hop_bows_by_Å": 0.1}}, "structure": {"cell": {"a": 3.014, "c": 20.861}, "sites": [["Mo", "6c", 0, 0, 0.0755], ["B", "6c", 0, 0, 0.1816], ["B", "6c", 0, 0, 0.3322]], "relaxed_in": "r²SCAN", "starting_structure": "a calculated one from the Materials Project"}, "ground_state": {"method": "r²SCAN", "program": "dft", "energy_above_hull_meV_per_atom": 0, "magnetic_order": "none"}, "notes_on_the_results": {"notes": ["As the potential relaxes it, without DFT, the interstitial is at (0.33, 0.67, 0.18), with 6 B at 1.80 to 1.90 Å and 3 Mo at 2.34 Å.", "As the potential relaxes it, the interstitial has equivalent places 0.7 Å apart, which the search counts as one. No saddle was sought for the step between them, so if the path needs that step, the barrier may be higher.", "On the potential's interstitial and saddle, r²SCAN found forces of 0.18 eV/Å (rms). Relaxing them in r²SCAN moved atoms by up to 0.05 Å. That took 1 step for the interstitial and 1 step for the saddle.", "No barrier is given for all three directions, since the search in the learned potential failed to reach the saddle of a hop that may decide the barrier, and a second search, in PET-OMat, gave no sound path either.", "In the supercell the potential has 1.09 eV for the saddle that limits its own easiest path, and on the same structures, with no atom moved, a second potential, PET-OMat, has 1.17 eV.", "The search follows a limited number of forms and hops, and can miss a lower path. Of 9 candidate hops, 6 were followed to a saddle, and 4 of those proved to be several hops in a row."]}, "run_times": {"this_property": ["The learned potential PET-MAD, relaxations and nudged elastic bands for an interstitial's hops (97 atoms, at least 6 paths, minima and saddles relaxed again with 193 atoms): 73 min on 16 vCPUs (Intel Xeon).", "The learned potential PET-MAD, finite-difference Hessian to precondition DFT's steps, 2 runs (97 atoms): 1.9 min each on 4 vCPUs (AMD EPYC).", "r²SCAN single point, 5 runs (97 atoms, 72 k-points): 53 s to 2.2 min each on 16 vCPUs, summing to 8.2 min.", "Together these used 22 vCPU-hours."]}}